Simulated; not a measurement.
{"formula": "Co5Ir3", "space_group": "Cmmm", "property": "magnetic moments under pressure", "method": {"name": "r²SCAN, from cells of slightly less and more volume with the shape and atoms relaxed, at 0 K", "program": "dft", "known_error": "In our tests of r²SCAN on three strongly magnetic metals, the net moment's fall with pressure was within 12% of the measured one in two of them, but three times too small in YFe₂, and in 29 crystals whose d ln m/d ln V was 1 or more, another meta-GGA found no magnetic order in half, and typically differed by a factor of two in the rest."}, "notes": ["The values leave out spin–orbit coupling.", "The remaining notes are on the crystal's structure and ground state.", "r²SCAN puts the magnetic metals Cr, Fe and Co too low in energy beside many of their compounds, so one that has been made can seem unstable, most of all where that element is among its competing phases.", "The magnetic orders were compared without spin–orbit coupling, which is strong on Ir, and can change which is lowest.", "r²SCAN can give a metal moments that are too large, or that the real one lacks, and can choose the wrong order."], "caution": "The crystal's structure or ground state is in some doubt; see the notes after the results.", "values": {"log_moment_slope_with_log_volume": 0.61, "hydrostatic_bulk_modulus_GPa": 239}, "structure": {"cell": {"a": 7.272, "b": 7.444, "c": 3.697}, "sites": [["Co", "2a", 0, 0, 0], ["Co", "4e", 0.25, 0.25, 0], ["Co", "4h", 0.2478, 0, 0.5], ["Ir", "2b", 0.5, 0, 0], ["Ir", "4j", 0, 0.2409, 0.5]], "relaxed_in": "r²SCAN", "starting_structure": "a calculated one from the Alexandria database"}, "ground_state": {"method": "r²SCAN", "program": "dft", "energy_above_hull_meV_per_atom": 61, "magnetic_order": "ferromagnetic"}, "notes_on_the_results": {"notes": ["With 2% less and more volume (steps of 0.02 in ln V), and the shape and atoms relaxed, in the same magnetic order, the pressure changes by +4.96 and −4.60 GPa, which is a bulk modulus of 239 GPa. Each 1% of volume changes a by 0.35%, b by 0.32% and c by 0.33%.", "The integral of the spin density's size, which is 1.72 μB per atom, changes by −1.35% when squeezed and by +1.11% when stretched, so d ln m/d ln V is 0.61. The net moment changes by −0.172 and +0.136 μB per formula unit.", "The remaining notes are on the crystal's structure and ground state.", "Another structure of this formula, one from Alexandria in space group C2/c, lies 27 meV per atom below the crystal."]}, "run_times": {"this_property": ["r²SCAN relaxation in a fixed cell, 8 runs (8 atoms, 900 k-points, spin-polarised): from 22 s (1 step) to 32 s (3 steps) on 16 vCPUs (AMD EPYC), summing to 3.5 min."]}}